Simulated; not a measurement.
{"formula": "Sr2Au4Sn3Ge", "space_group": "P-4m2", "property": "relaxed structure and formation energy", "method": {"name": "r²SCAN", "program": "our DFT code", "known_error": "On alloys and other crystals with few anions or none in our tests, it missed measured formation enthalpies by 0.05 eV per atom and volumes by 1.5% on average. Its competing phases and elements may have used any of our builds. Put on one zero, their energies agreed within 0.13 meV per atom in nine of ten, but about one magnetic run in fifty ended in another state."}, "notes": ["A learned potential took the relaxation's first steps, and DFT finished it. No distortion of lower symmetry was looked for, except any that an order of spins or orbitals brings, so the crystal may be unstable against one.", "The values with spin–orbit coupling rest on a further run, with no atom moved. All the others leave it out. In our tests on six compounds, our DFT code and VASP differed by 0.01 eV per atom on average in the coupling's effect on the formation energy.", "The hull is built from a list of measured and predicted phases of these elements, in the same method. Most of those were relaxed by a learned potential and then loosely by DFT, which in a few left the potential's cell as it was.", "In our tests the cohesive energies of 22 transition metals missed by 0.4 eV per atom on average, and a compound carries its elements' errors in proportion.", "The states at the Fermi level are averaged over about 0.1 eV.", "A label such as Au1 counts that element's sites, in the structure's order.", "The formation energy is relative to fcc Sr (ferromagnetic in r²SCAN, unlike the real metal; the moments lower that metal by about 8 meV per Sr atom), fcc Au, grey Sn and diamond Ge.", "Our list of phases has no other structure of this formula, so none was compared.", "r²SCAN puts grey tin, the reference for Sn, about 0.1 eV per atom too far below white tin, the metal (against the real difference in Mehl et al., arXiv:2010.07168). So a metal's formation energy can be about 0.1 eV too high for each Sn atom, as our fit to measured intermetallics also finds, with a wide scatter. That changes its energy above the hull only where elemental Sn is a competing phase."], "values": {"formation_energy_eV_per_atom": -0.551, "energy_above_hull_meV_per_atom": 19, "cohesive_energy_eV_per_atom": 3.65, "band_gap_eV": 0.0, "states_at_fermi_level_per_eV_per_atom": 0.36, "unenhanced_sommerfeld_coefficient_mJ_per_K2_per_mol_of_atoms": 0.86, "density_g_per_cm3": 9.48, "volume_Å3_per_atom": 24.37, "magnetic_order": "none", "formation_energy_with_spin_orbit_eV_per_atom": -0.562, "band_gap_with_spin_orbit_eV": 0.0, "states_at_fermi_level_with_spin_orbit_per_eV_per_atom": 0.37, "dimensions_of_bonding": 3, "is_polar": false, "nearest_neighbours_Å": {"Au–Sn": 2.68, "Au–Ge": 2.73, "Sr–Sn": 3.56}, "neighbours": {"Sr": "6 Sn (4 at 3.56 and 2 at 3.65 Å), 8 Au at 3.60 Å and 2 Ge at 3.65 Å [1 more Sn at 4.20 Å]", "Au1 and Au2": "4 Sn at 2.76 Å, 4 Au at 3.32 Å and 4 Sr at 3.60 Å", "Au3": "3 Sn (1 at 2.68 and 2 at 2.73 Å), 2 Ge at 2.73 Å and 4 Sr at 3.60 Å", "Sn1": "4 Au at 2.73 Å, 4 Ge at 3.32 Å and 4 Sr at 3.65 Å", "Sn2": "5 Au (1 at 2.68 and 4 at 2.76 Å) and 4 Sr at 3.56 Å [1 more Sr at 4.20 Å]", "Ge": "4 Au at 2.73 Å, 4 Sn at 3.32 Å and 4 Sr at 3.65 Å [distorted cuboctahedron]"}, "lowest_mixture_of_other_formulas": [{"formula": "SrAu2Sn2", "space_group": "P4/nmm", "share_of_atoms": 0.5, "formation_energy_eV_per_atom": -0.585, "structure_is_from": "the Materials Project"}, {"formula": "SrAu2SnGe", "space_group": "P4/nmm", "share_of_atoms": 0.5, "formation_energy_eV_per_atom": -0.554, "structure_is_from": "OQMD"}], "energy_above_that_mixture_meV_per_atom": 19}, "structure": {"cell": {"a": 4.691, "c": 11.072}, "sites": [["Sr", "2g", 0, 0.5, 0.2472], ["Au", "1a", 0, 0, 0], ["Au", "1b", 0.5, 0.5, 0], ["Au", "2g", 0, 0.5, 0.6258], ["Sn", "1c", 0.5, 0.5, 0.5], ["Sn", "2g", 0, 0.5, 0.8683], ["Ge", "1d", 0, 0, 0.5]], "relaxed_in": "r²SCAN", "before_relaxation": {"source": "a calculated one from the Alexandria database", "space_group": "P-4m2", "cell": {"a": 4.769, "c": 11.1}, "sites": [["Sr", "2g", 0, 0.5, 0.2442], ["Au", "1a", 0, 0, 0], ["Au", "1b", 0.5, 0.5, 0], ["Au", "2g", 0, 0.5, 0.6258], ["Sn", "1c", 0.5, 0.5, 0.5], ["Sn", "2g", 0, 0.5, 0.8696], ["Ge", "1d", 0, 0, 0.5]]}}, "notes_on_the_results": {"notes": ["No lower state came from starting with parallel spins."]}, "run_times": {"relaxation_and_ground_state": ["The learned potential PET-MAD, first guess at the structure, which DFT may not use (10 atoms): 13 s on 4 vCPUs (AMD EPYC).", "Our DFT code, r²SCAN single point, 5 runs (10 atoms): from 15 s (128 k-points, light settings) to 49 s (384 k-points) on 4 vCPUs, summing to 2.4 min.", "Our DFT code, r²SCAN relaxation, 2 runs (10 atoms): 14 s (192 k-points, 6 steps) and 17 s (384 k-points, 4 steps) on 16 vCPUs (AMD EPYC).", "Our DFT code, r²SCAN single point with band energies (10 atoms, 196 k-points, bands at 101 k-points): 16 s on 16 vCPUs (AMD EPYC).", "Our DFT code, r²SCAN single point with density of states (10 atoms, 72 k-points, 576-point k-mesh for the density of states): 32 s on 4 vCPUs (AMD EPYC).", "Our DFT code, r²SCAN+SOC single point with density of states (10 atoms, 72 k-points, 576-point k-mesh for the density of states): 39 s on 16 vCPUs (AMD EPYC).", "Together these used 35 vCPU-minutes."]}}